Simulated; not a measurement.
{"formula": "C16H14CoN8", "space_group": "P2_1/c", "property": "relaxed structure and formation energy", "method": {"name": "r²SCAN+rVV10", "program": "dft", "known_error": "On molecular and organic crystals with hydrogen in our tests, none with a Hubbard U, it put 14 formation energies 0.1 eV per atom below their measured enthalpies, and made volumes 5% too small, on average. Its competing phases and elements may have used any of our builds. Put on one zero, their energies agreed within 0.13 meV per atom in nine of ten, but about one magnetic run in fifty ended in another state."}, "notes": ["The hull is built from a list of measured and predicted phases of these elements, in the same method. Most of those were relaxed by a learned potential and then loosely by DFT, which in a few left the potential's cell as it was.", "In our tests the cohesive energies of 22 transition metals missed by 0.4 eV per atom on average, and a compound carries its elements' errors in proportion.", "The formation energy leaves out zero-point energy, which matters with so much hydrogen.", "An organic compound can lie far above the hull and still keep, since its bonds change only over high barriers.", "The groups are judged by their atoms' distances, and leave out bonds to metals.", "A label such as C1 counts that element's sites, in the structure's order.", "The formation energy is relative to ferromagnetic fcc Co (lower in r²SCAN+rVV10 than its usual form), graphite, N₂ molecules and H₂ molecules.", "Our list of phases has no other structure of this formula, so none was compared.", "Without a U, the gap in r²SCAN+rVV10 of a compound with moments on an open d shell can be several times too narrow.", "r²SCAN+rVV10 can choose the wrong magnetic order, or give one to a crystal that really has none."], "caution": "Some of these results are doubtful; see the notes after them.", "structure": {"cell": {"a": 8.95, "b": 12.81, "c": 7.273, "beta": 101.58}, "sites": [["Co", "2a", 0, 0, 0], ["C", "4e", 0.1032, 0.2262, 0.0387], ["C", "4e", 0.1681, 0.5984, 0.8929], ["C", "4e", 0.1813, 0.596, 0.205], ["C", "4e", 0.1985, 0.1886, 0.5837], ["C", "4e", 0.3032, 0.112, 0.1183], ["C", "4e", 0.3542, 0.2041, 0.6502], ["C", "4e", 0.4059, 0.1929, 0.1666], ["C", "4e", 0.4619, 0.1148, 0.6995], ["N", "4e", 0.1166, 0.5769, 0.7372], ["N", "4e", 0.1448, 0.5706, 0.3439], ["N", "4e", 0.1539, 0.1278, 0.0558], ["N", "4e", 0.2331, 0.6276, 0.0605], ["H", "4e", 0.0185, 0.735, 0.5121], ["H", "4e", 0.1509, 0.1104, 0.5697], ["H", "4e", 0.3391, 0.0312, 0.1296], ["H", "4e", 0.4079, 0.0505, 0.76], ["H", "4e", 0.497, 0.0856, 0.5731], ["H", "4e", 0.4351, 0.6387, 0.702], ["H", "4e", 0.5254, 0.1761, 0.2198]], "relaxed_in": "r²SCAN+rVV10", "before_relaxation": {"source": "a measured one from the Crystallography Open Database", "space_group": "P2_1/c", "cell": {"a": 9.369, "b": 13.08, "c": 7.305, "beta": 106.86}, "sites": [["Co", "2a", 0, 0, 0], ["C", "4e", 0.1011, 0.2239, 0.0372], ["C", "4e", 0.1724, 0.5964, 0.9147], ["C", "4e", 0.1772, 0.5967, 0.2225], ["C", "4e", 0.1947, 0.1929, 0.5771], ["C", "4e", 0.2977, 0.1134, 0.1268], ["C", "4e", 0.3475, 0.2066, 0.6456], ["C", "4e", 0.3978, 0.193, 0.1707], ["C", "4e", 0.4539, 0.1179, 0.6926], ["N", "4e", 0.1254, 0.5714, 0.7572], ["N", "4e", 0.1348, 0.5721, 0.349], ["N", "4e", 0.1499, 0.1271, 0.0606], ["N", "4e", 0.2341, 0.6294, 0.0887], ["H", "4e", 0.001, 0.7353, 0.5083], ["H", "4e", 0.1552, 0.1272, 0.558], ["H", "4e", 0.3344, 0.0469, 0.1438], ["H", "4e", 0.4318, 0.0765, 0.7895], ["H", "4e", 0.4434, 0.0775, 0.5797], ["H", "4e", 0.4458, 0.643, 0.7615], ["H", "4e", 0.4994, 0.1796, 0.2172]]}}, "values": {"formation_energy_eV_per_atom": 0.041, "energy_above_hull_meV_per_atom": 227, "cohesive_energy_eV_per_atom": 5.07, "band_gap_eV": 1.29, "gap_is_direct": true, "least_direct_gap_eV": 1.29, "density_g_per_cm3": 1.53, "volume_Å3_per_atom": 10.47, "magnetic_order": "ferromagnetic", "kind_of_order_is_decided_in_this_method": false, "net_moment_μB_per_formula_unit": 3.0, "covalent_groups_of_non_metals_per_formula_unit": {"C6H7N": 2, "C2N3": 2}, "dimensions_of_bonding": 1, "is_polar": false, "nearest_neighbours_Å": {"C–H": 1.08, "C–N": 1.17, "C–C": 1.38, "Co–N": 2.08}, "neighbours": {"Co": "6 N (2 at 2.08, 2 at 2.09 and 2 at 2.13 Å) [CoN₆ octahedron]", "C1 and C5": "1 H at 1.08 Å, 1 N at 1.34 Å and 1 C at 1.38 Å (N–C–C 123°)", "C2 and C3": "2 N at 1.17 to 1.30 Å (175° apart)", "C4 and C7": "1 H at 1.08 Å and 2 C at 1.38 to 1.39 Å (C–C–C 120°)", "C6": "3 C (2 at 1.39 and 1 at 1.49 Å)", "C8": "3 H (2 at 1.09 and 1 at 1.10 Å) and 1 C at 1.49 Å", "N1 and N2": "1 C at 1.17 Å and 1 Co at 2.08 to 2.09 Å (C–N–Co 154 to 162°)", "N3": "2 C at 1.34 Å (118° apart) and 1 Co at 2.13 Å", "N4": "2 C at 1.30 Å (120° apart)", "H1, H2, H3, H4, H5, H6 and H7": "1 C at 1.08 to 1.10 Å"}, "lowest_mixture_of_other_formulas": [{"formula": "C", "share_of_atoms": 0.346}, {"formula": "C3H6N6", "space_group": "P2_1/c", "share_of_atoms": 0.321, "formation_energy_eV_per_atom": -0.23}, {"formula": "NH3", "space_group": "P2_13", "share_of_atoms": 0.308, "formation_energy_eV_per_atom": -0.365, "structure_is_from": "the Materials Project"}, {"formula": "Co", "share_of_atoms": 0.026}], "energy_above_that_mixture_meV_per_atom": 227}, "measured": ["Measured at 150 K: a = 9.369 Å, b = 13.080 Å, c = 7.305 Å and β = 106.86° (Huang et al., Acta Crystallographica E, 2013; COD 2237389). The relaxed volume is 4.7% smaller. In the measured cell, the relaxed fractional coordinates put every atom but H within 0.21 Å of its measured place, and every H within 0.53 Å. A measured place of H is often rough, above all where it was found with X-rays, which hardly see H and put it too near the atom that it is bonded to."], "notes_on_the_results": {"notes": ["DFT reaches this structure both by itself and after a learned potential has taken the relaxation's first steps. No distortion of lower symmetry was looked for, except any that an order of spins or orbitals brings, so the crystal may be unstable against one.", "Another state ties with parallel spins, which are shown by convention.", "The strongest bonds, judged by their lengths, form chains, and the shortest contact between those is H–H at 2.36 Å. Between atoms other than H it is C–C at 3.42 Å.", "The magnetic order is undecided, since the lowest states are too close to rank with confidence. The spins lie 7.3 Å or more apart and hardly couple, so they would be paramagnetic at all but the lowest temperatures.", "The gap depends on the order: in r²SCAN+rVV10 and on the same k-points, another state, with opposed spins and no net moment, has a gap that is 0.25 eV wider.", "The band gap is direct, at Γ. Both edges of the gap belong to the minority spin."]}, "run_times": {"relaxation_and_ground_state": ["The learned potential PET-OMat, first guess at the structure, which DFT may not use (78 atoms): 24 s on 4 vCPUs (Intel Xeon).", "r²SCAN+rVV10 single point, 13 runs: from 10 s (78 atoms, 8 k-points, light settings) to 38 s (156 atoms, 6 k-points, spin-polarised, light settings) on 16 vCPUs (AMD EPYC), summing to 5.5 min.", "r²SCAN+rVV10 relaxation, 8 runs (spin-polarised): from 27 s (78 atoms, 8 k-points, 6 steps) to 3.8 min (78 atoms, 12 k-points, 20 steps) on 16 vCPUs (AMD EPYC), summing to 16 min.", "r²SCAN+rVV10 single point with band energies, 2 runs (78 atoms, 48 k-points, spin-polarised): 65 s (bands at 11 k-points) and 1.7 min (bands at 50 k-points) on 16 vCPUs (AMD EPYC).", "Together these used 6.5 vCPU-hours."]}}